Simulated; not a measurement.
{"formula": "Ba4Te3F2", "space_group": "C2/m", "property": "effective masses", "method": {"name": "r²SCAN+rVV10 without spin–orbit coupling or phonons, as the bare bands' conductivity masses, averaged over each edge's carriers at 300 K", "program": "The DFT code and BoltzTraP2 26.3.1", "known_error": "In our tests against HSE06 with spin–orbit coupling, r²SCAN's mean masses were 8% off for the electrons of 12 semiconductors and 13% off for the holes of nine, which were mostly too light."}, "notes": ["A carrier's mass is the harmonic mean over directions.", "The distance to the next band is the least at one k-point, among the states within 0.1 eV of the edge.", "Spin–orbit coupling on its heavy atoms can change the masses markedly.", "Coordinates of k are in the reciprocal axes of the conventional cell.", "The remaining notes are on the crystal's structure and ground state.", "The gap in r²SCAN+rVV10 is typically 20 to 30% too narrow, by our tests.", "With spin–orbit coupling a gap in r²SCAN+rVV10 is usually too narrow, so it needn't be nearer the real one than the gap without."], "values": {"electron_mass_mₑ": 0.48, "electron_masses_by_direction_mₑ": {"along b": 0.28, "at 13° from a": 0.53, "at 13° from the normal to the ab plane": 1.5}, "electron_density_of_states_mass_mₑ": 0.57, "effective_density_of_conduction_states_at_300_K_per_cm3": 1.1e+19, "conduction_bottom_at": "zone-boundary point k = (1, 0, 0)", "distance_to_the_next_conduction_band_eV": 0.91, "hole_mass_mₑ": 0.92, "hole_masses_by_direction_mₑ": {"at 12° from the normal to the bc plane": 0.4, "along b": 1.5, "at 12° from c": 8.6}, "hole_density_of_states_mass_mₑ": 2.5, "effective_density_of_valence_states_at_300_K_per_cm3": 1e+20, "valence_top_at": "Γ", "distance_to_the_next_valence_band_eV": 0.07}, "structure": {"cell": {"a": 15.127, "b": 4.672, "c": 10.061, "beta": 121.83}, "sites": [["Ba", "4i", 0.1046, 0, 0.4085], ["Ba", "4i", 0.3155, 0, 0.8904], ["Te", "2a", 0, 0, 0], ["Te", "4i", 0.3791, 0, 0.2849], ["F", "4i", 0.3092, 0, 0.6217]], "relaxed_in": "r²SCAN+rVV10", "starting_structure": "a calculated one from the Alexandria database"}, "ground_state": {"method": "r²SCAN+rVV10", "program": "dft", "energy_above_hull_meV_per_atom": 80, "magnetic_order": "none"}, "run_times": {"this_property": ["r²SCAN+rVV10 single point with band energies, 6 runs (9 atoms, 36 k-points): from 9 s (bands at 58 k-points) to 17 s (bands at 320 k-points) on 16 vCPUs (AMD EPYC), summing to 72 s.", "BoltzTraP2, band interpolation and Boltzmann transport (9 atoms, 5 bands, 709 irreducible k-points): 26 s on 4 vCPUs (Intel Xeon).", "Together these used 21 vCPU-minutes."]}}